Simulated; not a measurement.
{"formula": "LiScIn2I6", "space_group": "R3", "property": "relaxed structure and formation energy", "method": {"name": "r²SCAN+rVV10", "program": "our DFT code"}, "notes": ["The values with spin–orbit coupling rest on a further run, with no atom moved. All the others leave it out. In our tests on six compounds, our DFT code and VASP differed by 0.01 eV per atom on average in the coupling's effect on the formation energy.", "The hull is built from a list of measured and predicted phases of these elements, in the same method. Most of those were relaxed by a learned potential and then loosely by DFT, which in a few left the potential's cell as it was.", "In our tests the cohesive energies of 22 transition metals missed by 0.4 eV per atom on average, and a compound carries its elements' errors in proportion.", "A label such as In1 counts that element's sites, in the structure's order.", "The formation energy is relative to bcc Li, hcp Sc (ferromagnetic in r²SCAN+rVV10, unlike the real metal; the moments lower that metal by about 40 meV per Sc atom), fcc In and solid I₂.", "Our list of phases has no other structure of this formula, so none was compared.", "The gap of a halide in r²SCAN+rVV10 is typically 25 to 35% too narrow, by our tests.", "With spin–orbit coupling a gap in r²SCAN+rVV10 is usually too narrow, so it needn't be nearer the real one than the gap without."], "structure": {"cell": {"a": 8.078, "c": 19.542}, "sites": [["Li", "3a", 0, 0, 0], ["Sc", "3a", 0, 0, 0.4944], ["In", "3a", 0, 0, 0.2742], ["In", "3a", 0, 0, 0.7823], ["I", "9b", 0.0041, 0.4235, 0.2421], ["I", "9b", 0.0892, 0.743, 0.0743]], "relaxed_in": "r²SCAN+rVV10", "before_relaxation": {"source": "a calculated one from the Alexandria database", "space_group": "R3", "cell": {"a": 8.173, "c": 20.257}, "sites": [["Li", "3a", 0, 0, 0], ["Sc", "3a", 0, 0, 0.4904], ["In", "3a", 0, 0, 0.2785], ["In", "3a", 0, 0, 0.7851], ["I", "9b", 0.0069, 0.424, 0.2363], ["I", "9b", 0.0891, 0.7398, 0.0708]]}}, "values": {"formation_energy_eV_per_atom": -1.009, "energy_above_hull_meV_per_atom": 47, "cohesive_energy_eV_per_atom": 2.99, "band_gap_eV": 2.08, "gap_is_direct": false, "least_direct_gap_eV": 2.14, "density_g_per_cm3": 4.7, "volume_Å3_per_atom": 36.81, "magnetic_order": "none", "formation_energy_with_spin_orbit_eV_per_atom": -0.992, "band_gap_with_spin_orbit_eV": 1.9, "least_direct_gap_with_spin_orbit_eV": 1.96, "dimensions_of_bonding": 3, "is_polar": true, "nearest_neighbours_Å": {"Sc–I": 2.87, "Li–I": 2.9, "In–I": 3.46}, "neighbours": {"Li": "6 I (3 at 2.90 and 3 at 3.03 Å) [LiI₆ octahedron, angles 86 to 97°]", "Sc": "6 I (3 at 2.87 and 3 at 2.89 Å) [ScI₆ octahedron]", "In1": "6 I (3 at 3.46 and 3 at 3.51 Å)", "In2": "6 I (3 at 3.46 and 3 at 3.48 Å)", "I1": "1 Sc at 2.87 Å, 1 Li at 3.03 Å and 2 In at 3.46 and 3.48 Å", "I2": "1 Sc at 2.89 Å, 1 Li at 2.90 Å and 2 In at 3.46 and 3.51 Å"}, "lowest_mixture_of_other_formulas": [{"formula": "InI", "space_group": "Cmcm", "share_of_atoms": 0.4, "formation_energy_eV_per_atom": -0.522, "structure_is_from": "the Materials Project"}, {"formula": "ScI3", "space_group": "R-3", "share_of_atoms": 0.4, "formation_energy_eV_per_atom": -1.437, "structure_is_by_analogy": true}, {"formula": "LiI", "space_group": "Fm-3m", "share_of_atoms": 0.2, "formation_energy_eV_per_atom": -1.365, "structure_is_from": "the Materials Project"}], "energy_above_that_mixture_meV_per_atom": 47}, "notes_on_the_results": {"notes": ["DFT reaches this structure both by itself and after a learned potential has taken the relaxation's first steps. No distortion of lower symmetry was looked for, except any that an order of spins or orbitals brings, so the crystal may be unstable against one.", "Through its 6 I, Li shares a face with 1 In, edges with 3 In, and corners with 6 Sc and 3 In. Through its 6 I, Sc shares a face with 1 In, edges with 3 In, and corners with 6 Li and 3 In. Through its 6 I, In1 shares a face with 1 Sc, edges with 3 Li, and corners with 3 Sc and 6 In (In–I–In 108 to 112°). Through its 6 I, In2 shares a face with 1 Li, edges with 3 Sc, and corners with 3 Li and 6 In (In–I–In 108 to 112°).", "No moments survive from a start with parallel spins.", "The band gap is indirect, from a point near k = (0.07, 0.22, 0.34) to Γ. At their nearest, the two edges' k-points lie 0.26 Å⁻¹ apart. The least direct gap lies at a point near k = (0.07, 0.2, 0.27). Here k is in the reciprocal axes of the conventional cell."], "on_the_method": {"known_error": "On compounds with a large volume per atom in our tests, it missed measured formation enthalpies by 0.06 eV per atom and volumes by 1.7% on average. Its competing phases and elements may have used any of our builds. Put on one zero, their energies agreed within 0.13 meV per atom in nine of ten, but about one magnetic run in fifty ended in another state."}}, "run_times": {"relaxation_and_ground_state": ["The learned potential PET-MAD, first guess at the structure, which DFT may not use (10 atoms): 18 s on 4 vCPUs (Intel Xeon).", "Our DFT code, r²SCAN+rVV10 single point, 3 runs (10 atoms): from 11 s (16 k-points) to 31 s (3×3×3 k-mesh, spin-polarised) on 4 vCPUs (Intel Xeon), summing to 73 s.", "Our DFT code, r²SCAN+rVV10 relaxation, 3 runs (10 atoms): from 26 s (16 k-points, 4 steps) to 47 s (3×3×3 k-mesh, 7 steps) on 4 vCPUs (Intel Xeon), summing to 1.7 min.", "Our DFT code, r²SCAN+rVV10 relaxation (10 atoms, 5×5×5 k-mesh, 2 steps): 5 s on 16 vCPUs (AMD EPYC).", "Our DFT code, r²SCAN+rVV10 single point with band energies (10 atoms, 3×3×3 k-mesh, bands at 43 k-points): 19 s on 16 vCPUs (Intel Xeon).", "Our DFT code, r²SCAN+rVV10 single point with band energies, 2 runs (10 atoms, 3×3×3 k-mesh): 25 s (bands at 15 k-points) and 30 s (bands at 22 k-points) on 4 vCPUs (Intel Xeon).", "Our DFT code, r²SCAN+rVV10+SOC single point with band energies, 2 runs (10 atoms, 16 k-points): 10 s (with a search for the band edges over many further k-points) and 24 s (bands at 10 k-points) on 16 vCPUs (Intel Xeon).", "Together these used 32 vCPU-minutes."]}}